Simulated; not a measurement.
{"formula": "BaMgAu4Sn2", "space_group": "R-3m", "property": "optical response and colour of a metal", "method": {"name": "r²SCAN", "program": "dft", "known_error": "In our tests on 21 metals, its reflectance near 633 nm missed the measured one by 4 percentage points in the median, but by 19 to 28 in copper, TiN and AuAl₂, and in an earlier test by 38 in VN."}, "notes": ["The spectrum is that of independent particles, without local fields or spin–orbit coupling. The free electrons' damping isn't calculated, but taken as 0.1 eV. The transitions between bands are smeared by 0.1 eV, and their lifetimes, which would smooth peaks and dips, are left out.", "A reflectance is a flat surface's at normal incidence, and the colour is that of its mirror reflection in daylight. They and ε are means over polarisations. The film is free-standing and has that mean ε, and the sunlight is AM1.5G. The sphere is far smaller than the wavelength, and a value for a range is a mean over photon energy. The dip is the lowest clear local minimum from 390 to 750 nm, and its place is only rough.", "r²SCAN puts the filled d bands of Au too high, so any transitions from them begin too low, in a true metal by some tenths of an eV.", "The lowest plasmon is taken as the first energy at which ε₁ rises through zero with an ε₂ under 2, or under 5 if that zero is sharp. The strongest peak of energy loss can lie far higher. Over 8 eV ε₁ often grazes zero, so the plasmon can be many eV wide, and another zero could have counted. Its energy hasn't been tested against measurement."], "structure": {"cell": {"a": 4.737, "c": 29.082}, "sites": [["Ba", "3a", 0, 0, 0], ["Mg", "3b", 0, 0, 0.5], ["Au", "6c", 0, 0, 0.1449], ["Au", "6c", 0, 0, 0.4046], ["Sn", "6c", 0, 0, 0.2425]], "relaxed_in": "r²SCAN", "starting_structure": "a calculated one from the Alexandria database"}, "values": {"unscreened_plasma_energy_of_free_electrons_eV": 4.27, "least_unscreened_plasma_energy_over_polarisations_eV": 2.49, "polarisation_of_plasmon_and_onset": "across c", "lowest_plasmon_eV": 10.94, "interband_onset_eV": null, "reflectance_percent": {"450 nm": 60, "550 nm": 59, "633 nm": 65, "650 nm": 66}, "permittivity_at_633_nm": {"ε1": -7.4, "ε2": 17}, "dip_in_reflectance": {"wavelength_nm": 500, "reflectance_percent": 58}, "interband_ε2": {"0.5 eV": 49, "0.75 eV": 85, "1 eV": 57, "1.25 eV": 36, "1.5 eV": 25, "2 eV": 16, "3 eV": 12, "5 eV": 4.1}, "plasmonic_quality_−ε1/ε2_at_633_nm": 0.43, "colour_CIELAB": {"L*": 82, "a*": 4, "b*": 0, "C*": 4}, "sunlight_absorbed_by_an_opaque_piece_percent": 33, "daylight_through_a_10_nm_film_percent": 26, "width_of_hyperbolic_range_eV": 0.0, "absorption_of_a_small_sphere_in_water_um2_per_um3": {"400 to 700 nm": 16, "700 to 1350 nm": 3.2}, "mean_interband_ε2_from_800_to_2500_nm": 53}, "ground_state": {"method": "r²SCAN", "program": "dft", "energy_above_hull_meV_per_atom": 84, "magnetic_order": "none"}, "notes_on_the_results": {"notes": ["The free electrons' plasma energy is 4.27 eV (4.9 across c and 2.5 along c). The plasmon is given for light polarised across c, where the crystal conducts best. That polarisation's ε₁ first rises through zero at 0.53 eV, but with an ε₂ of 90 that is too damped to count as a plasmon. The lowest zero that is sharp, or has little loss, is the plasmon at 10.94 eV.", "Up to 8 eV, the mean ε₂ of the transitions between bands has a local peak of 85 at 0.8 eV. For light polarised across c, the ε₂ of the transitions between bands is already over 1 at 0.3 eV, the lowest energy that is looked at, so no onset is given. A clear window, in which it stays under 1 just above the plasmon, is looked for only where the plasmon lies under 5 eV.", "At 633 nm, by axis, ε is −13 + 14i across c and 4.2 + 24i along c. Depending on the polarisation, it reflects 71% across c and 54% along c, a contrast of 17 points.", "The absorption of a small sphere of it in water has no strong, clear peak between 0.5 and 5 eV, but rises to 114 μm² per μm³ by 5 eV. The sphere's plasmon needs ε₁ near −3.5 and a small ε₂.", "From 0.70 eV to 2.42 eV, ε₁ is negative for one polarisation and positive for another, and that is the widest of several such stretches. But to count as hyperbolic it has to be larger in size than ε₂ in both, and no such range is 0.05 eV wide. Within that stretch it comes nearest at 1.07 eV, where ε is −48 + 61i across c and 26 + 34i along c."]}, "run_times": {"this_property": ["r²SCAN single point with independent-particle optics (8 atoms, 392 k-points, 121 bands, k·p interpolation between the k-points): 74 s on 4 vCPUs (AMD EPYC)."]}}